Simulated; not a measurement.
{"formula": "BiVO4", "space_group": "Cmcm", "property": "phonon spectrum", "method": {"name": "harmonic phonons by finite displacements in r²SCAN", "program": "Our DFT code for the forces and phonopy 4.13 for the interpolation, with our own scripts for the force constants and sums", "known_error": "In our tests of r²SCAN, 11 of 136 crystals with a measured structure had an imaginary mode, and in 7 crystals whose lowest mode was at 20i to 73i cm⁻¹, VASP's lay within 9 cm⁻¹ of it."}, "notes": ["The force constants are from frozen waves at 6 distinct wavevectors, on a superlattice that is at least 10 Å across.", "The LO–TO splitting is from Born charges and ε∞ found by perturbation theory in our DFT code with r²SCAN.", "The optical frequencies at Γ are without the shift of the longitudinal modes.", "The zone's boundary is listed only where a wave doubles the cell.", "The dispersion's lines are in the reciprocal axes of the conventional cell, and run from Γ up to the wave that doubles the primitive cell. A point with * is interpolated, which is least sure for the lowest branches, and can make a real mode imaginary. At ζ = 0 the longitudinal modes have their shift for that direction.", "A negative frequency is an imaginary one.", "Wavevectors q are in the reciprocal axes of the conventional cell. After ≡ comes the shortest equivalent one.", "The vibrations are calculated without spin–orbit coupling, which can shift them with such heavy atoms.", "The remaining notes are on the crystal's structure and ground state.", "With spin–orbit coupling a gap in r²SCAN is usually too narrow, so it needn't be nearer the real one than the gap without."], "caution": "Some of these results are doubtful; see the notes after them.", "structure": {"cell": {"a": 5.887, "b": 8.804, "c": 7.422}, "sites": [["Bi", "4a", 0, 0, 0], ["V", "4c", 0, 0.3647, 0.25], ["O", "8f", 0, 0.2579, 0.0636], ["O", "8g", 0.2492, 0.4749, 0.25]], "relaxed_in": "r²SCAN", "starting_structure": "a calculated one from the Alexandria database"}, "values": {"has_imaginary_modes": true, "most_imaginary_frequency_cm-1": -153, "most_imaginary_at": "Γ", "highest_frequency_cm-1": 954, "optical_frequencies_at_gamma_cm-1": [-153, 17, 62, 63, 66, 112, 123, 127, 133, 177, 180, 181, 194, 230, 277, 293, 311, 332, 333, 333, 352, 364, 378, 386, 430, 640, 694, 699, 770, 779, 868, 888, 911], "highest_longitudinal_frequency_at_gamma_cm-1": 943, "frequencies_at_zone_boundary_cm-1": {"q = (1/2, 1/2, 0)": [-143, -17, 36, 57, 64, 80, 93, 103, 111, 120, 124, 132, 139, 160, 177, 203, 239, 283, 289, 303, 314, 321, 340, 345, 381, 382, 404, 436, 661, 707, 739, 802, 829, 869, 887, 918], "q = (1, 0, 0) ≡ (0, 1, 0)": [-79, -6, 16, 49, 56, 63, 80, 103, 111, 123, 123, 150, 152, 162, 181, 186, 190, 269, 284, 300, 318, 332, 346, 349, 354, 383, 385, 473, 644, 710, 742, 811, 816, 866, 875, 940], "q = (0, 0, 1/2)": [-31, -31, 45, 45, 64, 64, 90, 90, 129, 129, 146, 146, 169, 169, 190, 190, 288, 288, 299, 299, 336, 336, 354, 354, 370, 370, 393, 393, 672, 672, 732, 732, 874, 874, 903, 903], "q = (1, 0, 1/2) ≡ (0, 1, 1/2)": [6, 6, 58, 58, 78, 78, 104, 104, 104, 104, 143, 143, 164, 164, 195, 195, 219, 219, 299, 299, 314, 314, 355, 355, 366, 366, 425, 425, 680, 680, 776, 776, 838, 838, 906, 906], "q = (1/2, 1/2, 1/2)": [44, 44, 65, 65, 78, 78, 101, 101, 127, 127, 136, 136, 148, 148, 214, 214, 223, 223, 285, 285, 340, 340, 365, 365, 367, 367, 393, 393, 712, 712, 748, 748, 840, 840, 906, 906]}, "dispersion_cm-1": {"(ζ, 0, 0)": {"ζ = 0": [-153, 0, 0, 0, 17, 63, 63, 66, 112, 123, 127, 133, 177, 180, 194, 230, 250, 277, 293, 311, 332, 333, 338, 352, 364, 378, 386, 430, 694, 699, 770, 779, 854, 868, 888, 911], "ζ = 1/2*": [-128, 11, 60, 64, 76, 85, 98, 103, 124, 129, 131, 133, 143, 145, 181, 195, 208, 237, 303, 306, 307, 342, 345, 351, 381, 390, 394, 434, 662, 700, 756, 799, 846, 851, 889, 913], "ζ = 1": [-79, -6, 16, 49, 56, 63, 80, 103, 111, 123, 123, 150, 152, 162, 181, 186, 190, 269, 284, 300, 318, 332, 346, 349, 354, 383, 385, 473, 644, 710, 742, 811, 816, 866, 875, 940]}, "(0, ζ, 0)": {"ζ = 0": [-153, 0, 0, 0, 17, 62, 63, 66, 112, 123, 127, 162, 177, 181, 194, 230, 234, 291, 293, 311, 332, 333, 333, 364, 370, 378, 386, 430, 640, 699, 770, 779, 781, 888, 911, 943], "ζ = 1/2*": [-109, -75, -18, 13, 46, 60, 63, 87, 121, 134, 135, 151, 178, 188, 200, 201, 206, 217, 288, 301, 335, 336, 353, 371, 372, 380, 384, 437, 642, 705, 749, 802, 805, 863, 890, 954], "ζ = 1": [-79, -6, 16, 49, 56, 63, 80, 103, 111, 123, 123, 150, 152, 162, 181, 186, 190, 269, 284, 300, 318, 332, 346, 349, 354, 383, 385, 473, 644, 710, 742, 811, 816, 866, 875, 940]}, "(0, 0, ζ)": {"ζ = 0": [-153, 0, 0, 0, 53, 62, 63, 112, 113, 127, 133, 177, 180, 181, 194, 230, 266, 277, 293, 329, 332, 333, 333, 352, 364, 378, 386, 430, 640, 694, 699, 770, 868, 884, 888, 911], "ζ = 1/4*": [-121, 27, 29, 48, 56, 61, 64, 108, 119, 128, 133, 173, 175, 175, 190, 213, 273, 281, 307, 310, 317, 339, 358, 361, 361, 372, 376, 419, 650, 692, 705, 758, 870, 879, 895, 909], "ζ = 1/2": [-31, -31, 45, 45, 64, 64, 90, 90, 129, 129, 146, 146, 169, 169, 190, 190, 288, 288, 299, 299, 336, 336, 354, 354, 370, 370, 393, 393, 672, 672, 732, 732, 874, 874, 903, 903]}}, "density_of_states": {"bin_width_cm-1": 50, "percent_of_modes": [6, 12, 13, 9, 6, 4, 10, 12, 3, 0, 0, 0, 0, 4, 3, 3, 4, 3, 4, 0], "percent_imaginary": 3.0}, "mean_frequency_cm-1": null, "zero_point_energy_meV_per_atom": null, "vibrational_entropy_J_per_K_mol_atoms": null, "isochoric_heat_capacity_J_per_K_mol_atoms": null}, "measured": ["Measured on BiVO4 (monoclinic scheelite (clinobisvanite), C2/c): highest zone-centre phonon 826 cm⁻¹ (powder, Raman spectroscopy).", "Measured on BiVO4 (monoclinic fergusonite-type (scheelite-derived), C2/c): highest zone-centre phonon 830 cm⁻¹ (single crystal, 300 K, Raman spectroscopy)."], "ground_state": {"method": "r²SCAN", "program": "our DFT code", "energy_above_hull_meV_per_atom": 55, "magnetic_order": "none"}, "notes_on_the_results": {"notes": ["There are imaginary modes at 4 of the 6 wavevectors that were calculated. The lowest calculated mode is 153i cm⁻¹ at Γ. It has 100% of its kinetic energy on O. O moves furthest. So the crystal would distort at 0 K, unless zero-point motion prevents it. Heat can make such a structure stable, which harmonic phonons can't show.", "The sums over the modes don't count as values, since they need every mode to be real. With every imaginary mode, which is 3.0% of all, taken as a real one of the same size, the sums over the zone give a mean frequency of 338 cm⁻¹, a zero-point energy of 62.8 meV per atom, and at 298 K an entropy of 26.0 and a heat capacity of 19.3 J/(K·mol of atoms). The lowest gap in the spectrum runs from 473 to 640 cm⁻¹.", "The remaining notes are on the crystal's structure and ground state.", "The crystal lies 55 meV per atom above another structure of this formula, one from the Materials Project in space group I4_1/a.", "Without spin–orbit coupling, a wide gap in r²SCAN of an oxide of Bi is typically within about 10% of the measured edge of absorption."]}, "run_times": {"this_property": ["Our DFT code, r²SCAN single point (12 atoms, 192 k-points): 18 s on 4 vCPUs (AMD EPYC).", "Our DFT code, r²SCAN single point, 54 runs: from 11 s (12 atoms, 192 k-points) to 41 s (24 atoms, 96 k-points) on 16 vCPUs (AMD EPYC), summing to 21 min.", "Our DFT code, r²SCAN DFPT permittivity and Born charges with their ground state (12 atoms, 96 k-points, further k-points of its own for the field's response): 11 s on 16 vCPUs (AMD EPYC).", "phonopy, phonon spectrum and thermal properties from given force constants (12 atoms): 3 s on 4 vCPUs (AMD EPYC).", "phonopy, phonon density of states from given force constants (12 atoms): 2 s on 4 vCPUs (AMD EPYC).", "phonopy, phonon dispersion from given force constants (12 atoms): 1 s on 4 vCPUs (AMD EPYC).", "Together these used 5.7 vCPU-hours."]}}